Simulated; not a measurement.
{"material": "amorphous Si₆₁Sr₃₉ oxide", "nominal_atomic_percent": {"O": 61.69, "Si": 23.37, "Sr": 14.94}, "how_its_cells_were_made": "The learned potential PET-MAD-S 1.6 cooled 6 melts of about 100 atoms (starting temperature 3600 to 4100 K) at 79 to 91 K/ps, with its pressure corrected to DFT's, to 45% of their starting temperature, and then to 300 K in a few ps. VASP, in r²SCAN+rVV10 without spin, then relaxed each glass's atoms and volume at 0 K. Springs kept the hot anions from pairing. So fast a quench leaves more disorder than a real glass has, and the composition may really crystallise or unmix.", "cell": "Number 6 of 6. One cell's values scatter about the glass's.", "atoms_in_the_cell": {"O": 63, "Si": 24, "Sr": 15}, "structure": {"method": "A learned potential's quench, last relaxed in r²SCAN+rVV10 by our DFT code.", "cubic_cell_side_angstrom": 11.404, "positions_angstrom": {"O": [[8.76, 1.17, 4.67], [2.24, 8.35, 1.99], [4.38, 9.11, 8.27], [9.19, 5.1, 2.46], [10.5, 4.07, 6.6], [10.01, 11.19, 0.18], [9.31, 6.77, 10.74], [8.85, 9.2, 9.46], [6.48, 5.12, 7.13], [7.17, 7.19, 9.27], [5.03, 7.67, 0.32], [5.73, 0.32, 1.89], [1.74, 1.05, 6.66], [5.04, 0.33, 8.2], [6.38, 10.11, 9.7], [6.54, 9.42, 4.46], [1.2, 0.77, 9.35], [5.96, 9.33, 2.06], [10.48, 0.44, 2.72], [11.06, 10.84, 7.28], [2.37, 6.77, 9.7], [5.72, 2.84, 7.95], [3.18, 0.72, 2.46], [11.25, 9.18, 2.79], [1.66, 3.58, 10.92], [7.14, 5.76, 4.64], [5.53, 4.88, 2.73], [5.79, 4.59, 10.68], [11.08, 4.41, 0.88], [1.04, 10.69, 1.1], [7.66, 10.12, 7.25], [5.14, 1.93, 10.36], [3.83, 10.72, 10.35], [2.18, 9.99, 7.16], [0.18, 7.89, 8.45], [10.36, 3.1, 10.27], [6.19, 7.56, 6.31], [7.83, 2.81, 6.59], [0.89, 5.55, 7.78], [0.87, 3.01, 7.99], [9.8, 10.1, 4.59], [8.7, 6.56, 6.58], [7.98, 10.86, 2.83], [0.22, 6.13, 2.65], [4.1, 8.98, 5.63], [0.94, 10.72, 4.87], [4.72, 2.55, 3.53], [4.42, 3.16, 1.06], [2.62, 7.42, 7.17], [0.17, 8.19, 5.22], [0.34, 1.78, 0.85], [5.07, 7.21, 3.98], [11.11, 3.54, 3.44], [8.11, 3.94, 8.91], [2.87, 4.43, 2.84], [7.04, 2.64, 0.62], [6.99, 6.94, 2.18], [7.65, 8.5, 0.28], [8.27, 0.42, 9.2], [5.38, 0.09, 4.16], [0.16, 8.28, 0.34], [1.67, 4.21, 5.64], [3.27, 2.21, 8.58]], "Si": [[5.68, 3.18, 11.37], [4.81, 1.85, 8.78], [1.77, 1.7, 8.2], [6.39, 10.52, 3.14], [7.78, 10.36, 8.82], [7.1, 3.7, 7.71], [4.31, 3.83, 2.55], [6.19, 6.17, 3.39], [1.04, 10.97, 6.51], [4.85, 10.39, 9.18], [3.31, 8.88, 7.05], [6.33, 8.04, 1.13], [0.17, 3.18, 11.3], [0.67, 4.2, 6.87], [4.67, 1.01, 2.95], [11.09, 0.32, 1.2], [1.49, 6.96, 8.37], [7.19, 6.28, 6.24], [0.88, 9.05, 1.52], [5.5, 8.36, 5.09], [8.21, 7.84, 10.23], [10.77, 4.76, 2.46], [9.26, 0.01, 3.73], [11.33, 9.5, 4.38]], "Sr": [[11.39, 9.98, 9.79], [2.72, 1.46, 11.33], [7.65, 0.36, 0.21], [6.81, 0.67, 6.16], [9.85, 5.66, 8.51], [9.01, 3.68, 4.68], [4.94, 6.49, 9.48], [1.83, 6.38, 4.41], [3.8, 9.84, 1.12], [9.7, 8.77, 6.83], [1.65, 2.38, 4.02], [8.47, 4.43, 11.37], [1.77, 6.0, 0.55], [9.83, 2.01, 8.2], [9.62, 7.47, 1.76]]}}, "density": {"method": "The volume that VASP's r²SCAN+rVV10 gave after the learned potential's quench.", "known_error": "It was 4% from the measured density (root mean square) in 45 oxide glasses and dense films.", "g_per_cm3": 3.36}, "thermal_conductivity": {"method": "Calculated by the harmonic theory of Allen and Feldman, in r²SCAN+rVV10 without spin, by our plane-wave PAW DFT code. That relaxed the cell's atoms again at its volume, to 0.003 eV/Å, and found its force constants by perturbation theory, at 500 eV and Γ. They were interpolated to 4×4×4 wavevectors, with the long-ranged forces of the Born charges. A mode's diffusivity sums its couplings to the others by the heat flux, and we gave that sum's delta function a Gaussian's standard deviation of 1.2 meV, which is four spacings of the lower half of the modes. The modes have Bose–Einstein statistics, and the structure is frozen at every temperature. Anharmonicity, the long free paths of sound waves, any electrons' heat and a film's interfaces are left out.", "known_error": "It usually reads low, and it failed its check on films. For about 55 bulk oxide glasses at room temperature, it gave a median 0.8 of the measured value, and 0.65 to 1.1 for eight in ten. About a quarter of those were measured as diffusivities, which we multiplied by our own heat capacities. For 19 oxide and nitride films the median was 0.8 too, but that range was 0.5 to 1.6, and it predicted the changes between one laboratory's films no better than assuming none. In–Zn and In–Ga–Zn oxides read 0.45 to 0.75, and no oxide of Hf or Zr could be checked. Other temperatures are nearly unchecked, and the cold values can be much lower still, as Si₃N₄'s was at 100 K.", "at_300_k_w_per_m_k": 0.646, "along_x_y_and_z_at_300_k_w_per_m_k": [0.557, 0.756, 0.624], "by_temperature_w_per_m_k": {"100 K": 0.374, "150 K": 0.481, "200 K": 0.554, "250 K": 0.606, "300 K": 0.646, "400 K": 0.7, "500 K": 0.734, "600 K": 0.756}}, "dielectric_response": {"method": "Perturbation theory in r²SCAN+rVV10 by our DFT code, on a shifted 2×2×2 mesh, with the ions' part from the harmonic modes at Γ. One soft mode can dominate that part in a cell.", "known_error": "These weren't themselves checked against measurements. In 356 oxide cells both constants were a median 2% above those of a method in VASP, whose static constant erred by about 25% against measured oxides. That one was 1.6 to 1.8 times too high for five of nine films with much La or Zr, and only 0.4 to 0.6 of the four highest measured constants, those of Nb₂O₅, SrTa₂O₆, LaLuO₃ and a bismuth borate.", "electronic_dielectric_constant": 2.59, "static_dielectric_constant": 7.83, "mean_born_charges_e": {"O": -1.75, "Si": 3.08, "Sr": 2.42}}, "run_times": ["r²SCAN+rVV10 relaxation, perturbation theory with a field and Allen–Feldman sums in our DFT code (102 atoms): 501 s on 16 vCPUs (AMD EPYC)."]}